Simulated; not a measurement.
{"material": "Mo(110) on SiC(110) (zinc blende structure)", "family": "metal films on ceramics with which they would react", "design": {"metal": "Mo(110)", "substrate": "SiC(110)"}, "interface": "Mo(110) on SiC(110) (zinc blende structure)", "metal_structure": "bcc", "model": "A clean film on a clean face, at 0 K. It is strained to a common cell with at least six of its atoms to a layer, and never to a smaller one or a multiple of that, even where the two lattices match, so it usually meets the face at many different sites. The work of adhesion is the work to part them, or twice the metal's surface energy if that is less. The contact angle follows from it by the Young–Dupré equation.", "method": "r²SCAN+rVV10 with PAW at 450 eV, in the DFT code. The learned potential PET-MAD searched for the face's reconstruction and the film's placing, and DFT relaxed the lowest that it found, with the ceramic's lower half held and the film's outer layers rigid. There is no dipole correction. Each material's crystal and surface energy, and an insulator's band edges, were calculated once beforehand, and aren't among this design's timed runs.", "check_against_measurements": {"summary": "This method failed its check. On 45 pairs that would react, changes in the work of adhesion were 1.3 J/m² from those of liquid drops, mostly read at second hand, where 0.45 was allowed and predicting none gives 0.94. Under half of the large changes had the right sign. The drops' works were divided by 0.78, for temperature. A real drop lies on the products of its reaction, while this film lies on the unreacted crystal. The angle was not scored, and the height and any barrier are unchecked.", "properties": {}}, "warnings": ["A barrier below about 1 eV may be no barrier at all, since r²SCAN's Fermi level stops near its own conduction edge, which lies up to 0.8 eV below HSE06's."], "work_of_adhesion_J_per_m2": 4.17, "work_to_part_J_per_m2": 4.17, "work_to_part_before_sides_relax_J_per_m2": 5.18, "work_to_part_by_PET_MAD_J_per_m2": 3.57, "given_back_as_sides_relax_J_per_m2": {"film": 0.19, "ceramic": 0.82}, "contact_angle_degrees": 76, "metal_surface_energy_J_per_m2": 3.37, "ceramic_surface_energy_mean_of_both_faces_J_per_m2": 3.4, "first_layer_above_highest_ceramic_atom_angstrom": 1.95, "first_layer_to_nearest_ceramic_atom": {"Mo–C": {"least_angstrom": 2.16, "mean_angstrom": 2.48, "film_atoms": 6, "film_atoms_near_the_least": 4, "near_means_within_angstrom": 0.35}, "Mo–Si": {"least_angstrom": 2.52, "mean_angstrom": 2.62, "film_atoms": 6, "film_atoms_near_the_least": 6, "near_means_within_angstrom": 0.35}}, "in_the_top_angstrom_of_a_cell_of_the_bare_face": "1 C and 1 Si", "area_angstrom2": 40.2, "film_principal_strains": [-0.0211, -0.0211], "angle_as_laid_between_film_shortest_in_plane_bond_and_face_shortest_repeat_degrees": 15.8, "k_mesh": [5, 4, 1], "electron_barrier_with_HSE06_edges_eV": 0.48, "ceramic_HSE06_gap_on_its_mesh_eV": 2.22, "barrier_range_over_the_middle_atoms_eV": 0.21, "barrier_definition": "The bulk's HSE06 conduction edge, lined up on the electrostatic potential at the slab's middle atoms, less the slab's r²SCAN+rVV10 Fermi level. The range is the span of those atoms' line-ups. That span is between single sites of a thin, relaxed slab, and isn't the mean's error. In 173 test designs the innermost atoms alone moved the mean by at most about 0.25 eV.", "bulk_HSE06_and_r2SCAN_edges_seconds_on_16_CPUs": 9, "structure_relaxed_by_PET_MAD": {"cell_angstrom": [[3.077, 4.352, 0.0], [-6.154, 4.352, 0.0], [0.0, 0.0, 27.481]], "elements": ["C", "C", "C", "Si", "Si", "Si", "C", "C", "C", "Si", "Si", "Si", "C", "C", "C", "Si", "Si", "Si", "C", "C", "C", "Si", "Si", "Si", "C", "C", "C", "Si", "Si", "Si", "C", "C", "C", "Si", "Si", "Si", "Mo", "Mo", "Mo", "Mo", "Mo", "Mo", "Mo", "Mo", "Mo", "Mo", "Mo", "Mo", "Mo", "Mo", "Mo", "Mo", "Mo", "Mo", "Mo", "Mo", "Mo", "Mo", "Mo", "Mo"], "positions_angstrom": [[-4.609, 3.303, 5.5], [1.545, 3.303, 5.5], [-1.532, 3.303, 5.5], [-3.07, 4.153, 5.724], [-3.07, 8.504, 5.724], [0.007, 4.153, 5.724], [-3.073, 5.474, 7.006], [0.004, 1.123, 7.006], [0.004, 5.474, 7.006], [-1.535, 6.537, 6.974], [1.542, 2.186, 6.974], [-1.535, 2.186, 6.974], [-4.616, 3.264, 8.569], [1.538, 3.264, 8.569], [-1.539, 3.264, 8.569], [-3.077, 4.352, 8.569], [0.0, 0.0, 8.569], [0.0, 4.352, 8.569], [-3.077, 5.436, 10.119], [0.003, 1.097, 10.116], [-0.002, 5.439, 10.106], [-1.54, 6.524, 10.088], [1.545, 2.179, 10.093], [-1.541, 2.171, 10.096], [-4.635, 3.282, 11.621], [1.553, 3.289, 11.622], [-1.537, 3.267, 11.633], [-3.079, 4.338, 11.671], [0.001, 0.027, 11.68], [-0.004, 4.344, 11.658], [-3.116, 5.363, 13.247], [0.024, 1.104, 13.259], [-0.027, 5.456, 13.12], [-1.575, 6.495, 13.09], [-4.593, 6.526, 13.107], [-1.565, 2.194, 13.18], [2.152, 5.125, 15.326], [3.663, 7.393, 15.29], [1.131, 8.168, 15.197], [-1.474, 8.832, 15.054], [-0.309, 5.96, 15.257], [0.12, 10.984, 15.204], [2.65, 3.786, 17.5], [4.194, 5.954, 17.426], [1.612, 6.695, 17.494], [-0.947, 7.444, 17.468], [3.142, 8.863, 17.508], [0.594, 9.605, 17.452], [2.131, 5.231, 19.758], [3.67, 7.407, 19.758], [1.105, 8.132, 19.758], [-1.459, 8.858, 19.758], [-0.433, 5.957, 19.758], [0.08, 11.034, 19.758], [2.644, 3.781, 21.981], [4.182, 5.956, 21.981], [1.618, 6.682, 21.981], [-0.946, 7.407, 21.981], [3.157, 8.858, 21.981], [0.592, 9.583, 21.981]]}, "structure_relaxed_by_DFT": {"cell_angstrom": [[3.077, 4.352, 0.0], [-6.154, 4.352, 0.0], [0.0, 0.0, 27.481]], "elements": ["C", "C", "C", "Si", "Si", "Si", "C", "C", "C", "Si", "Si", "Si", "C", "C", "C", "Si", "Si", "Si", "C", "C", "C", "Si", "Si", "Si", "C", "C", "C", "Si", "Si", "Si", "C", "C", "C", "Si", "Si", "Si", "Mo", "Mo", "Mo", "Mo", "Mo", "Mo", "Mo", "Mo", "Mo", "Mo", "Mo", "Mo", "Mo", "Mo", "Mo", "Mo", "Mo", "Mo", "Mo", "Mo", "Mo", "Mo", "Mo", "Mo"], "positions_angstrom": [[-4.609, 3.303, 5.5], [1.545, 3.303, 5.5], [-1.532, 3.303, 5.5], [-3.07, 4.153, 5.724], [-3.07, 8.504, 5.724], [0.007, 4.153, 5.724], [-3.073, 5.474, 7.006], [0.004, 1.123, 7.006], [0.004, 5.474, 7.006], [-1.535, 6.537, 6.974], [1.542, 2.186, 6.974], [-1.535, 2.186, 6.974], [-4.616, 3.264, 8.569], [1.538, 3.264, 8.569], [-1.539, 3.264, 8.569], [-3.077, 4.352, 8.569], [0.0, 0.0, 8.569], [0.0, 4.352, 8.569], [-3.074, 5.446, 10.12], [0.002, 1.105, 10.11], [-0.0, 5.445, 10.1], [-1.537, 6.534, 10.09], [1.544, 2.186, 10.093], [-1.541, 2.18, 10.096], [-4.631, 3.298, 11.618], [1.55, 3.29, 11.617], [-1.54, 3.272, 11.633], [-3.075, 4.351, 11.676], [-0.005, 0.027, 11.666], [-0.006, 4.352, 11.649], [-3.115, 5.383, 13.254], [0.019, 1.09, 13.236], [-0.049, 5.461, 13.11], [-1.569, 6.517, 13.082], [-4.611, 6.556, 13.121], [-1.552, 2.195, 13.181], [2.21, 5.109, 15.309], [3.682, 7.412, 15.303], [1.144, 8.182, 15.173], [-1.472, 8.814, 15.034], [-0.243, 5.944, 15.206], [0.126, 10.961, 15.189], [2.677, 3.772, 17.481], [4.21, 5.941, 17.437], [1.634, 6.67, 17.479], [-0.91, 7.429, 17.441], [3.166, 8.85, 17.486], [0.624, 9.594, 17.443], [2.156, 5.223, 19.724], [3.695, 7.398, 19.724], [1.131, 8.124, 19.724], [-1.434, 8.849, 19.724], [-0.408, 5.948, 19.724], [0.105, 11.025, 19.724], [2.669, 3.772, 21.947], [4.208, 5.948, 21.947], [1.644, 6.673, 21.947], [-0.921, 7.398, 21.947], [3.182, 8.849, 21.947], [0.618, 9.574, 21.947]]}, "notes_on_the_results": {"warnings": ["By PET-MAD's energies of known phases, these two would react, by 0.16 eV an atom. This is their contact before any new phase has grown."]}, "run_times": ["search of a film's placings with PET-MAD (60 atoms): 38 s on 16 vCPUs (AMD EPYC).", "r²SCAN+rVV10 relaxation of a slab, 5 runs (24 to 60 atoms): 18 to 101 s each on 16 vCPUs (Intel Xeon).", "r²SCAN+rVV10 levels of a slab (60 atoms): 41 s on 16 vCPUs (Intel Xeon)."]}